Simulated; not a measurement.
{"formula": "Sr2ScInSe5", "space_group": "Cmc2_1", "property": "band gap", "method": {"name": "HSE06, without phonons or spin–orbit coupling, but for the values that name the coupling", "program": "dft", "known_error": "In our tests on 150 semiconductors to which it gave 1 to 4 eV, HSE06 missed the measured gap by 0.3 eV on average, and was up to about 1 eV too narrow in ionic ones."}, "notes": ["In our tests on 16 gaps under 4 eV, HSE06 with the coupling was 0.2 eV narrower than measured on average, and it can be 1 eV narrower in an ionic crystal.", "Coordinates of k are in the reciprocal axes of the conventional cell."], "values": {"band_gap_eV": 2.29, "gap_type": "indirect, but nearly direct", "valence_top_at": "Γ", "conduction_bottom_at": "zone-boundary point k = (0, 1, 0)", "least_direct_gap_eV": 2.31, "least_direct_gap_at": "Γ", "band_gap_with_spin_orbit_eV": 2.21}, "structure": {"cell": {"a": 4.092, "b": 18.004, "c": 12.926}, "sites": [["Sr", "4a", 0, 0.1155, 0], ["Sr", "4a", 0, 0.1354, 0.3679], ["Sc", "4a", 0, 0.2143, 0.6592], ["In", "4a", 0, 0.4491, 0.2383], ["Se", "4a", 0, 0.0545, 0.6186], ["Se", "4a", 0, 0.2866, 0.0216], ["Se", "4a", 0, 0.3084, 0.3063], ["Se", "4a", 0, 0.3587, 0.6798], ["Se", "4a", 0, 0.4939, 0.9149]], "relaxed_in": "r²SCAN+rVV10", "starting_structure": "a calculated one from the Alexandria database"}, "ground_state": {"method": "r²SCAN+rVV10", "program": "dft", "energy_above_hull_meV_per_atom": 18, "band_gap_eV": 1.77, "magnetic_order": "none"}, "notes_on_the_results": {"notes": ["The gap with spin–orbit coupling is HSE06's, less the 0.08 eV that the coupling takes from the gap in r²SCAN on this structure."]}, "run_times": {"this_property": ["HSE06 single point with band energies (18 atoms, 20 k-points, bands at 2 k-points): 40 s on 16 vCPUs (AMD EPYC).", "r²SCAN single point, 2 runs (18 atoms): 20 s (20 k-points) and 51 s (80 k-points) on 4 vCPUs (AMD EPYC).", "r²SCAN single point with band energies (18 atoms, 20 k-points, bands at 48 k-points): 22 s on 16 vCPUs (AMD EPYC).", "r²SCAN single point with band energies, 3 runs (18 atoms, 20 k-points, bands at 8 k-points): 24 to 28 s each on 4 vCPUs (AMD EPYC), summing to 78 s.", "r²SCAN+SOC single point with band energies (18 atoms, 20 k-points, with a search for the band edges over many further k-points): 3.2 min on 16 vCPUs (AMD EPYC).", "Together these used 78 vCPU-minutes.", "Of these, the runs added for a study of the band edges with spin–orbit coupling (methods run: r²SCAN, r²SCAN+SOC) used 67 vCPU-minutes.", "A calculation may also rest on runs that weren't added for it."]}}